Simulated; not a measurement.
{"formula": "ZrAu", "space_group": "P4/mmm", "property": "orbital make-up of the electronic states", "method": {"name": "r²SCAN, with Löwdin's projections of the states", "program": "our DFT code", "known_error": "In our tests on 61 crystals, our DFT code and VASP agreed within 0.05 eV on a centre and 1 point on a share nine times in ten, but another choice of orbitals often changes a share by 10 to 60% of itself, and typically moves a centre by 0.1 eV, or by 0.3 for an early metal's d and 0.7 for a metal's p."}, "notes": ["Our DFT code projects the states on free atoms' orbitals, made orthogonal by Löwdin's method, and our own script averages over energy, so counts and shares are approximate.", "A shell's centre is the mean energy of the middle 80% of its filled states, over all its element's atoms, and its marks are the means around their 10% and 90% points. Its count includes its share of the bonds, so a formally empty shell has one too.", "Energies are from the Fermi level, and states are counted down to −12 eV, or −17 for Zr 4d. A shell may have gaps between its marks, so its centre is a mean and needn't be a level. Weight in a distant band can pull a mark far out, and the centre too.", "Densities of states are of both spins, and are converged to about 5%, except beside narrow peaks and in dips. Those at the Fermi level are averaged over about 0.1 eV, so beside a steep edge they take in its tail.", "The rest of the states lies in shells that aren't named, such as most elements' outer s, or in no orbital, as between the atoms. Most metals' empty p shells aren't projected on, so their neighbours' counts and shares take in part of that weight.", "These states are calculated without spin–orbit coupling, which would split Au 5d."], "caution": "The crystal's structure or ground state is in some doubt; see the notes after the results.", "values": {"filled_shells": {"Zr 4d": {"electrons_per_atom": 3.1, "centre_eV": -2.15, "lower_mark_eV": -5.9, "upper_mark_eV": -0.3}, "Au 5d": {"electrons_per_atom": 9.5, "centre_eV": -5.15, "lower_mark_eV": -6.1, "upper_mark_eV": -3.7}}, "states_at_the_fermi_level_per_eV_per_atom": 0.85, "mean_states_per_eV_per_atom_in_ranges_from_the_fermi_level": {"−1.5 to 0 eV": 0.78, "−0.3 to 0 eV": 0.82, "0 to 0.3 eV": 0.81, "0 to 1.5 eV": 0.75}, "shares_at_the_fermi_level_percent": {"Zr 4d": 71, "Au 5d": 8, "the rest": 21}, "states_at_the_fermi_level_per_eV_per_atom_of_its_element": {"Zr 4d": 1.21, "Au 5d": 0.14}}, "structure": {"cell": {"a": 3.117, "c": 4.046}, "sites": [["Zr", "1a", 0, 0, 0], ["Au", "1d", 0.5, 0.5, 0.5]], "relaxed_in": "r²SCAN", "starting_structure": "a calculated one from the Materials Project"}, "ground_state": {"method": "r²SCAN", "program": "our DFT code", "energy_above_hull_meV_per_atom": 76, "magnetic_order": "antiferromagnetic"}, "notes_on_the_results": {"notes": ["Within 1.5 eV of the Fermi level the density of states, per eV and atom and averaged over about 0.1 eV, is highest (0.93) at −0.45 eV. Within 1.5 eV of the Fermi level it is lowest (0.48) at the upper end of that range.", "The remaining notes are on the crystal's structure and ground state.", "The crystal lies 76 meV per atom above another structure of this formula, one built by analogy with a form of ZrAg, in space group P4/nmm.", "DFT often gives a metal weak moments that the real one lacks, so this one's may not be real."]}, "run_times": {"this_property": ["Our DFT code, r²SCAN single point with density of states, 2 runs (4 atoms, 605 k-points, 3,528-point k-mesh for the density of states, spin-polarised): 31 to 33 s each on 4 vCPUs (AMD EPYC)."]}}